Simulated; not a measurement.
{"formula": "TiAl", "space_group": "I4_1/amd", "property": "Bader charges", "method": {"name": "r²SCAN, with Bader's analysis of the density", "program": "our DFT code", "known_error": "In our tests on over 100 crystals, our DFT code's and VASP's mean charges of an element differed by 0.01 e in the median, and by about 0.3 e at most, in perchlorates, where our DFT code's match a calculation with all the electrons."}, "notes": ["A Bader charge is not an oxidation state: in a salt it's usually smaller, and in an alloy it also counts how the atoms share the space.", "Our own script averages the atoms' charges, and gives any maximum of the density on a bond between two like atoms of a non-metal or metalloid to those atoms.", "Electrons between the atoms, as in an electride, count as an atom's unless the density has a maximum there."], "caution": "The crystal's structure or ground state is in some doubt; see the notes after the results.", "structure": {"origin_choice": 2, "cell": {"a": 3.842, "c": 8.79}, "sites": [["Ti", "4a", 0, 0.75, 0.125], ["Al", "4b", 0, 0.25, 0.375]], "relaxed_in": "r²SCAN", "starting_structure": "a calculated one from the Alexandria database"}, "values": {"mean_charges_e": {"Ti": 0.8, "Al": -0.8}, "mean_basin_volumes_Å3": {"Ti": 13.0, "Al": 19.5}}, "ground_state": {"method": "r²SCAN", "program": "our DFT code", "energy_above_hull_meV_per_atom": 43, "magnetic_order": "none"}, "notes_on_the_results": {"notes": ["The remaining notes are on the crystal's structure and ground state.", "The crystal lies 43 meV per atom above another structure of this formula, one from the Materials Project in space group P4/mmm."]}, "run_times": {"this_property": ["Our DFT code, r²SCAN single point with Bader charges (4 atoms, 3,456 k-points): 12 s on 4 vCPUs (AMD EPYC)."]}}